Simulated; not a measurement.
{"formula": "C14H16FN5O3", "space_group": "P-1", "property": "relaxed structure and formation energy", "method": {"name": "r²SCAN+rVV10", "program": "dft", "known_error": "On molecular and organic crystals with hydrogen in our tests, none with a Hubbard U, it put 14 formation energies 0.1 eV per atom below their measured enthalpies, and made volumes 5% too small, on average. Its competing phases and elements may have used any of our builds. Put on one zero, their energies agreed within 0.13 meV per atom in nine of ten, but about one magnetic run in fifty ended in another state."}, "notes": ["The hull is built from a list of measured and predicted phases of these elements, in the same method. Most of those were relaxed by a learned potential and then loosely by DFT, which in a few left the potential's cell as it was.", "The formation energy leaves out zero-point energy, which matters with so much hydrogen, and in our tests those of compounds rich in N–H bonds lay 0.06 to 0.19 eV per atom below their measured enthalpies.", "The cohesive energy is relative to free atoms, and not to free molecules.", "An organic compound can lie far above the hull and still keep, since its bonds change only over high barriers.", "The groups are judged by their atoms' distances, and leave out bonds to metals.", "A label such as C1 counts that element's sites, in the structure's order.", "The formation energy is relative to graphite, H₂ molecules, O₂ molecules, N₂ molecules and F₂ molecules.", "Our list of phases has no other structure of this formula, so none was compared.", "In a crystal of molecules, the gap in r²SCAN+rVV10 was typically 35 to 45% narrower than by G₀W₀ in our tests."], "values": {"formation_energy_eV_per_atom": -0.186, "energy_above_hull_meV_per_atom": 309, "cohesive_energy_eV_per_atom": 4.77, "band_gap_eV": 2.51, "gap_is_direct": false, "least_direct_gap_eV": 2.53, "density_g_per_cm3": 1.59, "volume_Å3_per_atom": 8.62, "magnetic_order": "none", "covalent_groups_of_non_metals_per_formula_unit": {"C14H16FN5O3": 1}, "dimensions_of_bonding": 0, "is_polar": false, "nearest_neighbours_Å": {"H–N": 1.01, "C–H": 1.08, "C–O": 1.25, "C–N": 1.34, "C–C": 1.36, "C–F": 1.36}, "neighbours": {"C1 and C4": "1 N at 1.37 to 1.40 Å and 2 C at 1.40 to 1.42 Å", "C2 and C10": "1 O at 1.25 to 1.37 Å and 2 C at 1.40 to 1.45 Å", "C3": "1 F at 1.36 Å and 2 C at 1.36 and 1.41 Å", "C5": "3 H (2 at 1.09 and 1 at 1.10 Å) and 1 O at 1.44 Å", "C6": "1 H at 1.08 Å, 1 N at 1.46 Å and 2 C at 1.49 and 1.50 Å", "C7": "1 H at 1.08 Å and 2 C at 1.36 and 1.40 Å (C–C–C 121°)", "C8 and C11": "3 C at 1.37 to 1.47 Å", "C9": "1 H at 1.08 Å, 1 N at 1.34 Å and 1 C at 1.37 Å (N–C–C 125°)", "C12 and C13": "2 H at 1.08 Å (116 to 117° apart) and 2 C at 1.49 to 1.51 Å (C–C–C 59 to 60°)", "C14": "1 O at 1.25 Å, 1 N at 1.34 Å and 1 C at 1.47 Å", "H1, H5, H6, H7, H8, H9, H10, H11, H14 and H15": "1 C at 1.08 to 1.10 Å", "H2": "1 N at 1.01 Å, facing 1 F at 2.43 Å (N–H···F 116°)", "H3": "1 N at 1.01 Å, facing 1 O at 2.06 Å (N–H···O 150°)", "H4, H12 and H16": "1 N at 1.02 Å, facing 1 O at 1.81 to 1.97 Å (N–H···O 139 to 174°)", "H13": "1 N at 1.02 Å, facing 1 F at 2.79 Å (N–H···F 118°, beyond van der Waals contact)", "O1": "2 C at 1.37 and 1.44 Å (113° apart)", "O2 and O3": "1 C at 1.25 Å", "N1 and N5": "2 H at 1.01 to 1.02 Å (105 to 109° apart) and 1 N at 1.40 to 1.41 Å", "N2 and N4": "1 H at 1.01 to 1.02 Å, 1 C at 1.34 to 1.37 Å and 1 N at 1.40 to 1.41 Å (C–N–N 121 to 125°)", "N3": "3 C (1 at 1.34, 1 at 1.40 and 1 at 1.46 Å)", "F": "1 C at 1.36 Å"}, "lowest_mixture_of_other_formulas": [{"formula": "NH4CH2O2N", "space_group": "Ibam", "share_of_atoms": 0.423, "formation_energy_eV_per_atom": -0.731, "structure_is_from": "the Materials Project"}, {"formula": "C", "share_of_atoms": 0.321}, {"formula": "NH4F·NH3", "space_group": "Pca2_1", "share_of_atoms": 0.256, "formation_energy_eV_per_atom": -0.725, "structure_is_from": "the Materials Project"}], "energy_above_that_mixture_meV_per_atom": 309}, "structure": {"cell": {"a": 7.853, "b": 10.095, "c": 10.482, "alpha": 60.92, "beta": 69.55, "gamma": 72.77}, "sites": [["C", "2i", 0.0651, 0.1758, 0.1889], ["C", "2i", 0.0785, 0.2459, 0.2723], ["C", "2i", 0.1383, 0.2454, 0.032], ["C", "2i", 0.1656, 0.3749, 0.204], ["C", "2i", 0.1913, 0.7578, 0.5361], ["C", "2i", 0.1818, 0.3513, 0.4471], ["C", "2i", 0.2162, 0.3755, 0.9621], ["C", "2i", 0.2305, 0.444, 0.0454], ["C", "2i", 0.2505, 0.5752, 0.2142], ["C", "2i", 0.3052, 0.5871, 0.966], ["C", "2i", 0.3022, 0.6545, 0.0607], ["C", "2i", 0.3264, 0.2157, 0.4934], ["C", "2i", 0.3235, 0.357, 0.5091], ["C", "2i", 0.3681, 0.8001, 0.0048], ["H", "2i", 0.0447, 0.3403, 0.5201], ["H", "2i", 0.083, 0.0104, 0.8656], ["H", "2i", 0.0459, 0.9954, 0.6212], ["H", "2i", 0.1265, 0.9166, 0.1635], ["H", "2i", 0.2024, 0.6429, 0.545], ["H", "2i", 0.2474, 0.8353, 0.4202], ["H", "2i", 0.2667, 0.4284, 0.8408], ["H", "2i", 0.2646, 0.7504, 0.6112], ["H", "2i", 0.263, 0.621, 0.2843], ["H", "2i", 0.2805, 0.1152, 0.5922], ["H", "2i", 0.2747, 0.3554, 0.6202], ["H", "2i", 0.4235, 0.8216, 0.794], ["H", "2i", 0.4204, 0.1012, 0.7428], ["H", "2i", 0.4356, 0.1967, 0.4039], ["H", "2i", 0.4328, 0.424, 0.4324], ["H", "2i", 0.4626, -0.0132, 0.1302], ["O", "2i", -0.0001, 0.1798, 0.4243], ["O", "2i", 0.3669, 0.6447, 0.8258], ["O", "2i", 0.3778, 0.8474, 0.0917], ["N", "2i", 0.0084, 0.0566, 0.7878], ["N", "2i", 0.0261, 0.9477, 0.7346], ["N", "2i", 0.1897, 0.4396, 0.2871], ["N", "2i", 0.4161, 0.8785, 0.8546], ["N", "2i", 0.5095, 1.0045, 0.7862], ["F", "2i", 0.1251, 0.1856, 0.9452]], "relaxed_in": "r²SCAN+rVV10", "before_relaxation": {"source": "a measured one from the Crystallography Open Database", "space_group": "P-1", "cell": {"a": 7.906, "b": 10.419, "c": 10.535, "alpha": 62.98, "beta": 70.57, "gamma": 76.83}, "sites": [["C", "2i", 0.0632, 0.1743, 0.1932], ["C", "2i", 0.0785, 0.243, 0.2756], ["C", "2i", 0.1314, 0.2434, 0.0384], ["C", "2i", 0.1643, 0.3707, 0.2088], ["C", "2i", 0.1873, 0.7701, 0.5329], ["C", "2i", 0.1893, 0.3519, 0.448], ["C", "2i", 0.2063, 0.3713, 0.9707], ["C", "2i", 0.2245, 0.4379, 0.0539], ["C", "2i", 0.2529, 0.5675, 0.2187], ["C", "2i", 0.2984, 0.5798, 0.9753], ["C", "2i", 0.3, 0.6442, 0.0695], ["C", "2i", 0.3287, 0.2309, 0.4865], ["C", "2i", 0.3373, 0.365, 0.4983], ["C", "2i", 0.3637, 0.7885, 0.0162], ["H", "2i", 0.0701, 0.3397, 0.5187], ["H", "2i", 0.0742, 0.0162, 0.8566], ["H", "2i", 0.0924, 0.9654, 0.6462], ["H", "2i", 0.1019, 0.9275, 0.1711], ["H", "2i", 0.1975, 0.6701, 0.5507], ["H", "2i", 0.2383, 0.8264, 0.43], ["H", "2i", 0.2456, 0.4148, 0.8682], ["H", "2i", 0.2507, 0.7806, 0.5906], ["H", "2i", 0.2632, 0.6105, 0.2759], ["H", "2i", 0.2944, 0.146, 0.5776], ["H", "2i", 0.3077, 0.3625, 0.5964], ["H", "2i", 0.401, 0.8257, 0.8159], ["H", "2i", 0.4034, 0.0668, 0.7851], ["H", "2i", 0.4168, 0.2109, 0.4065], ["H", "2i", 0.4301, 0.4275, 0.4252], ["H", "2i", 0.4528, 0.0004, 0.1413], ["O", "2i", 0.0002, 0.1798, 0.4259], ["O", "2i", 0.3525, 0.6353, 0.8382], ["O", "2i", 0.3691, 0.8373, 0.1017], ["N", "2i", 0.0133, 0.052, 0.7884], ["N", "2i", 0.0243, 0.9493, 0.7338], ["N", "2i", 0.1925, 0.4343, 0.2916], ["N", "2i", 0.4149, 0.8616, 0.8705], ["N", "2i", 0.491, 0.9951, 0.8005], ["F", "2i", 0.1149, 0.1843, 0.9521]]}}, "measured": ["Measured at 298 K: a = 7.906 Å, b = 10.419 Å, c = 10.535 Å, α = 62.98°, β = 70.57° and γ = 76.83° (X-ray Structure Analysis Online, 2009; COD 1551775). The relaxed volume is 7.4% smaller. In the measured cell, the relaxed fractional coordinates put every atom but H within 0.18 Å of its measured place, and every H within 0.49 Å. A measured place of H is often rough, above all where it was found with X-rays, which hardly see H and put it too near the atom that it is bonded to."], "notes_on_the_results": {"notes": ["DFT reaches this structure both by itself and after a learned potential has taken the relaxation's first steps. No distortion of lower symmetry was looked for, except any that an order of spins or orbitals brings, so the crystal may be unstable against one.", "Its volume ends 7% smaller than in the measured structure from which it began. The calculation leaves out thermal and zero-point expansion.", "The strongest bonds, judged by their lengths, form separate C₁₄H₁₆O₃N₅F groups, and the shortest contact between those is H–O at 1.90 Å. Between atoms other than H it is O–N at 2.84 Å.", "No moments survive from a start with parallel spins.", "The band gap is indirect, from the zone-boundary point k = (0, 0.5, 0) to Γ. The least direct gap lies at the zone-boundary point k = (0, 0.5, 0). Here k is in the reciprocal axes of the conventional cell."]}, "run_times": {"relaxation_and_ground_state": ["The learned potential PET-MAD, first guess at the structure, which DFT may not use (78 atoms): 33 s on 4 vCPUs (Intel Xeon).", "r²SCAN+rVV10 single point, 2 runs (78 atoms, 18 k-points, spin-polarised): 13 to 21 s each on 16 vCPUs (AMD EPYC).", "r²SCAN+rVV10 relaxation, 5 runs (78 atoms): from 15 s (3×3×3 k-mesh, 2 steps) to 47 s (18 k-points, 19 steps) on 16 vCPUs (AMD EPYC), summing to 2.5 min.", "r²SCAN+rVV10 single point with band energies, 2 runs (78 atoms, 3×3×3 k-mesh): 11 s (bands at 14 k-points) and 24 s (bands at 64 k-points) on 16 vCPUs (AMD EPYC).", "Together these used 60 vCPU-minutes."]}}